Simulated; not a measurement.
{"formula": "RbKAsH", "space_group": "Cm", "property": "refractive index and optical absorption", "method": {"name": "r²SCAN+rVV10 by independent particles, moved to HSE06's gap, without excitons, local fields, phonons or spin–orbit coupling", "program": "dft", "known_error": "In our tests on 54 crystals with direct gaps over 1.2 eV, it missed the refractive index measured below the gap by 3% on average, while Abbe numbers were about a quarter too high, and absorption near the edge was often only half the measured."}, "notes": ["The onsets share the error of HSE06's gap. In our tests on 150 semiconductors to which it gave 1 to 4 eV, HSE06 missed the measured gap by 0.3 eV on average, and was up to about 1 eV too narrow in ionic ones.", "The remaining notes are on the crystal's structure and ground state.", "The gap in r²SCAN+rVV10 is typically 20 to 30% too narrow, by our tests."], "caution": "Some of these results are doubtful; see the notes after them.", "values": {"refractive_index_at_long_wavelengths": 1.97, "electronic_permittivity": 3.88, "refractive_index_at_589_nm": 2.34, "refractive_index_at_589_nm_by_polarisation": {"at 5° from c": 2.04, "nearly perpendicular to the bc plane": 2.46, "along b": 2.48}, "birefringence_at_long_wavelengths": 0.134, "birefringence_at_589_nm": 0.437, "abbe_number": null, "onset_of_direct_absorption_at_1_per_μm_eV": 2.0, "onset_above_band_gap_eV": 0.2, "onset_of_direct_absorption_at_10_per_μm_eV": 2.8, "direct_absorption_at_589_nm_per_μm": 2.9, "efficiency_of_an_ideal_solar_cell_0.5_μm_thick_by_direct_absorption_percent": 19.9}, "structure": {"cell": {"a": 9.987, "b": 5.88, "c": 5.321, "beta": 120.73}, "sites": [["Rb", "2a", 0, 0, 0], ["K", "2a", 0.4552, 0, 0.4541], ["As", "2a", 0.7351, 0, 0.2669], ["H", "2a", 0.711, 0, 0.9582]], "relaxed_in": "r²SCAN+rVV10", "starting_structure": "a calculated one from the Alexandria database"}, "ground_state": {"method": "r²SCAN+rVV10", "program": "dft", "energy_above_hull_meV_per_atom": 27, "magnetic_order": "none"}, "notes_on_the_results": {"notes": ["Every transition is moved up by 0.45 eV, which makes the least direct gap 1.96 eV, as in HSE06. The band gap in HSE06 is 1.80 eV, and without phonons nothing is absorbed between the two.", "The transition across r²SCAN+rVV10's least direct gap, at Γ, is allowed: its Kane energy 2|p|²/m is 1.47 eV, as a mean over polarisations. Another strong transition lies only 0.11 eV higher, and isn't counted.", "Some polarisation reaches 1 per μm at 1.97 eV, and at 2.90 eV all of them do, a spread of 0.93 eV. The first polarisation lies nearly perpendicular to the bc plane and the last at 9° from c, 90° apart.", "Up to 9 eV, the mean ε₂, smoothed by 0.1 eV, has peaks of 4.8 at 3.4 eV, 4.9 at 4.7 eV, 3.0 at 6.6 eV and 3.5 at 7.5 eV.", "Light of 589 nm lies above the direct gap, so the index there is the real part of a complex one, which we haven't tested and which can change fast with the wavelength. The mean index rises by 0.0900 from 656 to 486 nm, for an Abbe number of 14.8, which doesn't count, since the crystal absorbs at or near those wavelengths.", "Sunlight (AM1.5G) offers 19.7 mA/cm² above the band gap of 1.80 eV, of which a film 500 nm thick on a mirror, with no reflection at its front, absorbs 14.5 by direct transitions. With only the radiative loss of a perfect absorber with that gap, a film's efficiency would be 19.9%."]}, "run_times": {"this_property": ["HSE06 single point with band energies (4 atoms, 5×5×5 k-mesh, bands at 8 k-points): 23 s on 16 vCPUs (Intel Xeon).", "r²SCAN+rVV10 single point with independent-particle optics (4 atoms, 120 k-points, 60-point k-mesh for the optics, 41 bands, k·p interpolation between the k-points): 26 s on 4 vCPUs (Intel Xeon).", "r²SCAN+rVV10 single point with independent-particle optics (4 atoms, 120 k-points, 1 k-point for the optics, 9 empty bands): 21 s on 4 vCPUs (Intel Xeon).", "Together these used 9.3 vCPU-minutes."]}}